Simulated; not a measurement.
{"film": "amorphous In–Ga–Zn oxide (In:Ga:Zn = 4:1:1)", "defect": "one added H", "method": "Plane-wave PAW DFT in VASP 6.6.1, with the potentials In_d, Ga_d_GW, Zn, O and H, at 450 eV, in a periodic amorphous cell of about 72 metal atoms, made self-consistent at the one k-point (¼, ¼, ¼). Each run begins with a rough one in PBEsol, which in a charged cell gives a BRMIX warning, as it starts from neutral atoms. Every run is a single point at a structure that r²SCAN relaxed in our DFT code, in a cell that a learned potential had quenched. A defect's structure is a minimum from a search about one site. It needn't be the lowest there, nor its charge the stable one. The cell has one defect for about 100 O, and a uniform background cancels any charge. Its O are matched to the perfect film's by the least movement, which also names any vacant site, and a distance from the defect is from the nearest of that site and its H. r²SCAN and LAK are meta-GGAs, and HSE06 is a screened hybrid. A quadrupole coupling, as NMR sees it, is C_Q = eQV_zz/h, where V_zz is the largest principal value in size of the electric field gradient at the nucleus, with the atoms at rest and no spin. η is that tensor's asymmetry, from 0 to 1, and near 1 the sign of C_Q means little. Q is 2.85783 for ²H, −25.58 for ¹⁷O, 772 for ¹¹⁵In, 107 for ⁷¹Ga and 122 for ⁶⁷Zn, in mb (Pyykkö, Mol. Phys. 116, 1328, 2018), the last good to 8%. The cores are frozen, so their polarisation is left out. The atoms described are any H, any hydroxyl's O, the nearest metal to any H on metal and, where electrons are trapped, the nearby metal or pair of metals whose spheres gain most s electrons in r²SCAN. Beside an H, those must also match the metals that hold the electrons in our DFT code. If that leaves no O or no metal, the most changed one is added, which is that within 4 Å whose 1s level the defect moves most, up or down. In, Ga and Zn count as bonded to O within 2.65, 2.35 and 2.5 Å, and to H within 2.45, 2.2 and 2.25, and H to O within 1.3.", "film's_making": "The film is modelled by 7 cubic, periodic and stoichiometric cells of 174 atoms, with no surface and no hydrogen of their own. A learned potential cooled each from a melt, at 10 K/ps from 1,900 to 700 K, at no pressure. 1 more of this film's cells was dropped for beginning to crystallise. r²SCAN relaxed the cells to zero pressure, though a cube keeps a shear stress of about 1 GPa, and aged them: it put a vacancy (neutral, and +2) or a proton at each O, or a hydride beside each metal atom, relaxed, undid that and relaxed again, and kept any form that was over 0.04 eV lower with no O–O or metal–metal bond. A wider search can still find lower ones. A sputtered or ALD film isn't made so, and its structure may differ.", "known_errors": "Against PySCF's r²SCAN with all electrons in 11 small molecules, the gradients at In, Ga and Zn were on average 10 to 12% too small with the usual potentials, and 2 to 4% with semicore ones, which free the next s and p shells. With either they were about 4% too small at O, and 3% too large at H. In four cells of amorphous InGaZnO₄, semicore potentials raised In's by 10%, Ga's by 9% and Zn's by 4%. No value here is corrected for that. In five defects' cells with the usual potentials, a cutoff of 600 eV or four k-points moved an element's in r²SCAN by under 1% on average. No larger cell was tried, and no second code has repeated a film.", "lab_check": "Against seven measured couplings of Zn, Ga and O in crystalline oxides and hydroxides, r²SCAN's median miss was 20%, which misses our bar of 15%, LAK's 20% and HSE06's 18%. r²SCAN's were 20 to 26% too small at three Ga, 43% at the one Zn, and up to 17% too large at three O. With semicore potentials, which we tried afterwards, its median miss was 18%. We found none at In or H, or in a film.", "series": "Quadrupole couplings: added H atoms in amorphous In–Ga–Zn oxide (In:Ga:Zn = 4:1:1)", "cell": {"name": "cell 5, site 103", "atoms_with_no_defect": "In48 Ga12 Zn12 O102", "side_Å": 13.17, "film's_density_g/cm³": 6.37}, "charge": "−1", "hydrogen_is": "a hydroxyl", "atoms_within_4_Å_of_the_defect_or_described_below,_by_their_numbers_in_this_cell,_xyz_in_Å": "H 174: 0.00 0.00 0.00; O 100: 0.77 -0.40 0.43; O 98: -1.08 -1.20 -1.50; Zn 62: 0.17 -2.24 -0.40; O 166: -0.75 2.17 1.03; O 159: 0.99 1.41 -1.88; In 22: 0.94 1.11 2.13; In 1: 2.47 0.52 -0.73; Zn 68: -2.72 0.09 -0.99; In 5: -0.41 2.76 -0.97; In 31: -0.29 0.09 -3.02; O 104: -1.76 1.53 -2.02; O 103: 2.33 1.94 0.81; O 113: -3.00 0.13 0.92; O 118: -0.98 -2.77 1.13; O 140: -0.69 0.06 3.07; In 44: -2.10 -1.36 2.31; Ga 57: -2.55 1.88 1.45; O 94: 3.21 -1.03 -1.81; O 128: 1.68 -3.33 -0.85; In 0: 3.20 -1.39 2.21", "about_this_form": ["A wider search in r²SCAN has since found a lower form at this site and charge.", "In r²SCAN this form's highest filled level lies over the conduction edge or within 0.3 eV of it, so in a larger cell the band may take its electrons.", "Its H is bonded as at charge +1, and metals nearby trap the two further electrons. Except in Ga-rich films with no In, such forms nearly always lie over their site's form at +1 in HSE06, even with the Fermi level at the conduction edge."], "nuclei": [{"nucleus": "²H of atom 174", "is": "a hydroxyl's H", "neighbours_(and_how_many_O_each_metal_has)": "nearest O at 0.973 and 2.21 Å; its O has Zn at 2.10 Å (4 O), In at 2.25 Å (5 O), In at 2.28 Å (6 O)", "C_Q_MHz": {"r²SCAN": 0.284, "LAK": 0.285, "HSE06": 0.287}, "η": {"r²SCAN": 0.03, "LAK": 0.03, "HSE06": 0.02}}, {"nucleus": "¹⁷O of atom 100", "is": "a hydroxyl's O", "neighbours_(and_how_many_O_each_metal_has)": "Zn at 2.10 Å (4 O), In at 2.25 Å (5 O), In at 2.28 Å (6 O); H at 0.973 Å", "from_the_defect_Å": 0.97, "in_the_perfect_film": "Zn at 2.08 Å (4 O), In at 2.17 Å (5 O), In at 2.18 Å (5 O), In at 2.27 Å (6 O)", "moved_from_there_Å": 0.99, "in_the_perfect_film_in_r²SCAN": {"C_Q_MHz": -2.19, "η": 0.38}, "C_Q_MHz": {"r²SCAN": -6.28, "LAK": -6.66, "HSE06": -6.21}, "η": {"r²SCAN": 0.38, "LAK": 0.33, "HSE06": 0.39}}, {"nucleus": "¹¹⁵In of atom 0", "is": "a metal with a share of the trapped electrons", "neighbours": "O at 2.14, 2.26, 2.31 and 2.35 Å; nearest metal In at 3.37 Å", "from_the_defect_Å": 4.13, "in_the_perfect_film": "O at 2.09, 2.13, 2.16, 2.16 and 2.18 Å; nearest metal In at 3.19 Å", "moved_from_there_Å": 0.39, "s_electrons_gained_in_r²SCAN": 0.18, "in_the_perfect_film_in_r²SCAN": {"C_Q_MHz": 258, "η": 0.31}, "C_Q_MHz": {"r²SCAN": -168, "LAK": -171, "HSE06": -182}, "η": {"r²SCAN": 0.41, "LAK": 0.43, "HSE06": 0.39}}], "other_atoms_within_4_Å": {"columns": "the atom (and its neighbours), its distance from the defect in Å, C_Q in MHz in the perfect film in r²SCAN, the same here in r²SCAN, LAK and HSE06, and η here in r²SCAN", "rows": ["O 98 (In2Zn2) 2.21 1.87 1.66 1.60 1.69 0.53", "Zn 62 (4 O) 2.28 -13.6 20.4 21.0 21.0 0.95", "O 166 (In3Ga) 2.52 -3.15 -2.76 -2.70 2.80 0.96", "O 159 (In4, was In3) 2.55 2.98 2.90 2.70 3.04 0.46", "In 22 (6 O) 2.58 131 -155 -154 -164 0.47", "In 1 (5 O) 2.63 245 344 343 360 0.81", "Zn 68 (5 O) 2.89 -13.6 11.8 12.1 12.3 0.77", "In 5 (5 O) 2.96 256 270 265 286 0.32", "In 31 (5 O) 3.03 425 412 406 430 0.24", "O 104 (In2Zn2) 3.08 -2.90 -2.98 -2.84 -3.10 0.51", "O 103 (In3) 3.14 3.48 4.43 4.10 4.68 0.28", "O 113 (In2GaZn) 3.14 -1.30 -1.54 -1.47 -1.64 0.31", "O 118 (In3Zn) 3.15 -1.77 -2.15 -2.10 -2.17 0.23", "O 140 (In4) 3.15 2.34 -2.39 -2.28 -2.51 0.83", "In 44 (6 O) 3.40 -193 -187 -186 -197 0.52", "Ga 57 (4 O) 3.49 7.5 -5.8 -5.9 -6.1 0.89", "O 94 (In2Ga) 3.82 4.34 4.36 3.98 4.66 0.64", "O 128 (Ga2Zn) 3.83 5.77 5.97 5.59 6.18 0.13"]}, "run_times": ["r²SCAN ground state, with core levels and field gradients, in VASP, 2 runs (174 to 175 atoms): 583 to 659 s each on 16 vCPUs (AMD EPYC).", "LAK ground state, with core levels and field gradients, in VASP (175 atoms): 571 s on 16 vCPUs (Intel Xeon).", "HSE06 ground state, with core levels and field gradients, in VASP (175 atoms): 2,848 s on 16 vCPUs (AMD EPYC)."]}